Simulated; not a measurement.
{"formula": "KNa2YSi6O15", "space_group": "Imma", "property": "point defect", "of": {"defect": "Na vacancy"}, "method": {"name": "HSE06 supercell at one k-point, with the atoms held where r²SCAN left them after a search in PBEsol, and corrected for its size", "program": "VASP 6.6.1, with our DFT code for the band gap and the permittivities, and pydefect 0.10.1 for the correction", "known_error": "This sort of defect wasn't checked systematically, but donors' levels deeper than 0.1 eV were 0.3 eV from measured ones on average, and anion vacancies' 0.5 eV; it binds localised holes less deeply than our study in r²SCAN, by up to 2 eV in the widest gaps."}, "notes": ["Charges from +1 to −1 were calculated, in a supercell of 100 atoms whose images lie 10.1 Å apart. There, at one mean-value k-point, away from Γ, VASP relaxed six defect structures with PBEsol, and then, with r²SCAN, the best at each charge that the defect held. A relaxation stops, often at its first step in the second functional, once it is predicted to gain under 4 meV more in the first or 8 meV in the second, and that gain is counted. One that runs out of steps may have up to 50 meV left. The size correction (after Kumagai and Oba) uses a static permittivity of 5.8 to 7.6 by axis.", "The remaining notes are on the crystal's structure and ground state.", "The gap in r²SCAN is typically 20 to 30% too narrow, by our tests."], "caution": "Some of these results are doubtful; see the notes after them.", "structure": {"cell": {"a": 8.567, "b": 14.973, "c": 10.611}, "sites": [["K", "4e", 0, 0.25, 0.1803], ["Na", "8g", 0.25, 0.508, 0.25], ["Y", "4a", 0, 0, 0], ["Si", "8h", 0, 0.15, 0.7154], ["Si", "16j", 0.1722, 0.1456, 0.4686], ["O", "4e", 0, 0.25, 0.7749], ["O", "8h", 0, 0.0724, 0.8163], ["O", "8h", 0, 0.1202, 0.408], ["O", "8i", 0.2043, 0.25, 0.429], ["O", "16j", 0.1526, 0.1391, 0.6218], ["O", "16j", 0.1906, 0.0862, 0.0847]], "relaxed_in": "r²SCAN", "starting_structure": "a calculated one from the Materials Project"}, "values": {"host_band_gap_eV": 6.71, "stable_charges": [0, -1], "further_charges_may_be_stable": true, "transition_levels": [{"charges": "0/-1", "above_valence_band_eV": 0.76, "below_conduction_band_eV": 5.95}]}, "ground_state": {"method": "r²SCAN", "program": "our DFT code", "energy_above_hull_meV_per_atom": 0, "magnetic_order": "none"}, "notes_on_the_results": {"notes": ["VASP then ran HSE06 on two of the defect's structures and on the perfect cell, with the atoms held. Those are the states that were stable in r²SCAN or might become so, and the hybrid hasn't tested any other charge. The valence-band top is the perfect cell's highest level, moved by r²SCAN's step from its k-point to the true top, and the gap of 6.7 eV is HSE06's by our DFT code.", "As the Fermi level rises through the gap, the defect's charge goes from 0 to −1. (0/−1) lies 0.76 eV above the valence-band top and 5.95 eV below the conduction-band bottom. No positive state was found to be stable in the gap (but no starting structure put a second hole into the first one's distortion).", "Counting from the valence-band top, the study from r²SCAN's energies, in the same gap, has (0/−1) at 1.88 eV. That study's energy at a charge of 0 isn't plain r²SCAN's, whose self-interaction tends to spread a carrier. The trapped hole's energy is taken from its orbital, as calculated in the same structure without that carrier.", "At a charge of −1, its 6 nearest O (at first 2.31 to 2.53 Å away) move about 0.1 Å outwards. At a charge of 0, with one unpaired electron and 81% of the atoms' spin on one O, its 6 nearest O (at first 2.31 to 2.53 Å away) move about 0.1 Å outwards.", "With self-interaction taken out, the study in r²SCAN traps a hole 1.88 eV from the valence-band top, at a charge of 0. Methods can differ by half an eV or more on such a carrier, even on one structure.", "HSE06 often makes so wide a gap too narrow, by a few tenths of an eV or, in the widest, by over 2 eV, so levels may lie further from one edge or both than is given, and one just inside the true gap may be missed."]}, "run_times": {"this_property": ["Our DFT code, r²SCAN single point (50 atoms, 16 k-points): 23 s on 4 vCPUs (AMD EPYC).", "Our DFT code, HSE06 single point with band energies (50 atoms, 16 k-points, bands at 2 k-points): 3.1 min on 32 vCPUs (AMD EPYC).", "Our DFT code, r²SCAN single point with band energies (50 atoms, 36 k-points, bands at 4 k-points): 26 s on 16 vCPUs (AMD EPYC).", "Our DFT code, r²SCAN DFPT Γ-point phonons, permittivity and Born charges with their ground state (50 atoms, 16 k-points, further k-points of its own for the field's response): 2.2 min on 16 vCPUs (AMD EPYC).", "pydefect, finite-size charge corrections, 13 runs: 2 to 4 s each on 4 vCPUs, summing to 37 s.", "Its runs, timed or not, include those on the perfect crystal, and the semilocal search for the defect's structures."]}}